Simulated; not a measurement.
{"formula": "Zn2SnGeN4", "space_group": "Pmn2_1", "property": "band gap", "method": {"name": "HSE06, without phonons or spin–orbit coupling, but for the values that name the coupling", "program": "dft", "known_error": "In our tests on 150 semiconductors to which it gave 1 to 4 eV, HSE06 missed the measured gap by 0.3 eV on average, and was up to about 1 eV too narrow in ionic ones."}, "notes": ["The change that spin–orbit coupling makes to the gap is from HSE06 made self-consistent with it."], "structure": {"cell": {"a": 6.487, "b": 5.702, "c": 5.335}, "sites": [["Zn", "4b", 0.2491, 0.1661, 0], ["Sn", "2a", 0, 0.341, 0.5004], ["Ge", "2a", 0, 0.6719, 0.0016], ["N", "2a", 0, 0.3608, 0.8885], ["N", "2a", 0, 0.674, 0.3506], ["N", "4b", 0.2339, 0.8284, 0.8833]], "relaxed_in": "r²SCAN", "starting_structure": "a calculated one from the Alexandria database"}, "values": {"band_gap_eV": 1.94, "gap_type": "direct", "valence_top_at": "Γ", "conduction_bottom_at": "Γ", "least_direct_gap_eV": 1.94, "band_gap_with_spin_orbit_eV": 1.94, "least_direct_gap_with_spin_orbit_eV": 1.94}, "ground_state": {"method": "r²SCAN", "program": "dft", "energy_above_hull_meV_per_atom": 11, "band_gap_eV": 1.03, "band_gap_with_spin_orbit_eV": 1.03, "magnetic_order": "none"}, "run_times": {"this_property": ["HSE06 single point with band energies (16 atoms, 5×5×5 k-mesh, bands at 1 k-point): 74 s on 16 vCPUs (AMD EPYC).", "HSE06 single point (16 atoms, 3×3×3 k-mesh): 40 s on 16 vCPUs (Intel Xeon).", "HSE06+SOC single point (16 atoms, 3×3×3 k-mesh): 2.5 min on 16 vCPUs (AMD EPYC).", "Together these used 70 vCPU-minutes."]}}